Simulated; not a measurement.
{"formula": "SrCoSbO5", "space_group": "C2/c", "property": "orbital make-up of the electronic states", "method": {"name": "r²SCAN+U (U = 2.3 eV on Co), with Löwdin's projections of the states", "program": "our DFT code", "known_error": "In our tests on eleven compounds of Cr to Ni, VASP's U, which acts on other orbitals than our DFT code's, gave the d states 1 to 9 points more of the valence edge, in one made the lowest empty state another band's, and moved the d states' centre up by up to 0.4 eV and the anion's p down by up to 0.6 in the five where those were compared, while another choice of orbitals often changes a share by 10 to 60% of itself."}, "notes": ["Our DFT code projects the states on free atoms' orbitals, made orthogonal by Löwdin's method, and our own script averages over energy, so counts and shares are approximate.", "A shell's centre is the mean energy of the middle 80% of its filled states, over all its element's atoms, and its marks are the means around their 10% and 90% points. Its count includes its share of the bonds, so a formally empty shell has one too.", "What a shell has below the lowest energy that is counted, as in the 2s bands of N, O and F, is left out, so its count can be short.", "Energies are from the valence-band top, and states are counted down to −12 eV, or −17 for Sb 5s. A shell may have gaps between its marks, so its centre is a mean and needn't be a level. Weight in a distant band can pull a mark far out, and the centre too.", "The U lowers the filled states of the shell that it acts on and raises the empty ones, so these figures depend on its size.", "The shares of the highest filled and the lowest empty state are means over any states that are degenerate with them. Those within 0.3 eV can differ, since a flatter band nearby can outweigh that state.", "The rest of the states lies in shells that aren't named, such as most elements' outer s, or in no orbital, as between the atoms. Most metals' empty p shells aren't projected on, so their neighbours' counts and shares take in part of that weight.", "The empty d shell of Sr is projected on for the shares, and not for the counts.", "The d shell of Sr is wide enough to take in part of the neighbours' states, so its weight in the filled states can be too high.", "These states are calculated without spin–orbit coupling, which would split Sb 5p.", "The remaining notes are on the crystal's structure and ground state.", "In our tests on oxides, the gap in r²SCAN with a U missed measured ones by 0.5 eV on average, and was about as often too wide as too narrow.", "r²SCAN+U can choose the wrong magnetic order, or give one to a crystal that really has none."], "caution": "The crystal's structure or ground state is in some doubt; see the notes after the results.", "structure": {"cell": {"a": 6.695, "b": 9.399, "c": 7.34, "beta": 111.77}, "sites": [["Sr", "4e", 0, 0.334, 0.25], ["Co", "4e", 0, 0.6823, 0.25], ["Sb", "4a", 0, 0, 0], ["O", "4e", 0, 0.0721, 0.25], ["O", "8f", 0.0955, 0.1951, 0.5988], ["O", "8f", 0.1908, 0.4426, 0.9256]], "relaxed_in": "r²SCAN+U (U = 2.3 eV on Co)", "starting_structure": "a calculated one from the Alexandria database"}, "values": {"filled_shells": {"Co 3d": {"electrons_per_atom": 6.8, "centre_eV": -4.32, "lower_mark_eV": -6.5, "upper_mark_eV": -0.8}, "Sb 5s": {"electrons_per_atom": 0.7, "centre_eV": -8.25, "lower_mark_eV": -9.1, "upper_mark_eV": -4.9}, "Sb 5p": {"electrons_per_atom": 1.0, "centre_eV": -4.85, "lower_mark_eV": -6.7, "upper_mark_eV": -2.6}, "O 2p": {"electrons_per_atom": 5.1, "centre_eV": -2.39, "lower_mark_eV": -5.6, "upper_mark_eV": -0.7}}, "shares_within_0.3_eV_of_the_valence_band_top_percent": {"O 2p": 65, "Co 3d": 31, "Sr 4d": 1, "the rest": 2}, "shares_within_0.3_eV_of_the_conduction_band_bottom_percent": {"Co 3d": 75, "O 2p": 22, "Sr 4d": 1, "the rest": 1}, "shares_of_the_highest_filled_state_percent": {"O 2p": 66, "Co 3d": 30, "Sr 4d": 1, "Sb 5s": 1, "the rest": 2}, "shares_of_the_lowest_empty_state_percent": {"Co 3d": 78, "O 2p": 18, "Sb 5p": 1, "the rest": 2}}, "ground_state": {"method": "r²SCAN+U", "program": "our DFT code", "energy_above_hull_meV_per_atom": 57, "magnetic_order": "antiferromagnetic"}, "notes_on_the_results": {"notes": ["The remaining notes are on the crystal's structure and ground state.", "The electrons with a U may settle in several states, and this is the lowest that a search found in this cell."]}, "run_times": {"this_property": ["Our DFT code, r²SCAN+U single point with density of states, 2 runs (32 atoms, 48 k-points, 432-point k-mesh for the density of states, spin-polarised): 2.3 to 3.1 min each on 16 vCPUs (AMD EPYC).", "Of these, the runs added for the analysis of the shells (methods run: r²SCAN+U) used 37 vCPU-minutes.", "Of these, the runs added for the analysis of the band edges (methods run: r²SCAN+U) used 50 vCPU-minutes.", "A calculation may also rest on runs that weren't added for it."]}}